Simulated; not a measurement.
{"formula": "CaYO(BO3)", "space_group": "Pnma", "property": "core-level shift in X-ray photoemission", "of": {"line": "Y 3d", "reference": "yttrium, in space group 194"}, "method": {"name": "r²SCAN without spin–orbit coupling, with a core electron taken out of one atom in a supercell of 84 atoms, and the valence electrons relaxed (ΔSCF). Our own script subtracts the reference crystal's result", "program": "VASP 6.6.1, with our DFT code and pydefect 0.10.1 for a charged supercell's images", "known_error": "In our tests on 16 lines of oxides with a gap, 11 shifts were 0.4 to 1.5 eV above the measured ones, by 1.1 on average, and the others, which were Ti's and those of the narrow-gap Bi₂O₂Se, were up to 0.8 below them."}, "notes": ["The hole leaves the supercell charged. The screening part includes a correction of +0.63 eV for its periodic images, with the electrons' permittivity of 3.1 to 3.2 that our DFT code gives in r²SCAN.", "Counted from the valence band's top, as the known error's measurements of such crystals are too, a shift tells as much of that top as of the atom's charge. Counted from the Fermi level, as most spectra are, the line would lie higher by up to that top's real distance from the conduction band. The top is r²SCAN's, whose error differs between kinds of state, so a small shift between two crystals with unlike tops may be the functional's.", "A positive shift is a higher binding energy than the reference's. The initial-state part is from the level's depth in the ground state, and the screening part is positive where the hole is screened less well than in the reference. Satellites, vibrations and surfaces are left out.", "The level's depth is from the crystal's own cell, and the screening part from two runs of the supercell with the same settings, with the hole and without. There the hole's atom is a species of its own, and the others may have softer PAW files.", "The reference was calculated at its measured structure.", "The remaining notes are on the crystal's structure and ground state.", "The gap in r²SCAN is typically 20 to 30% too narrow, by our tests."], "structure": {"cell": {"a": 10.445, "b": 3.58, "c": 9.599}, "sites": [["Ca", "4c", 0.0834, 0.25, 0.1698], ["Y", "4c", 0.1126, 0.25, 0.5875], ["B", "4c", 0.1997, 0.25, 0.8685], ["O", "4c", 0.0065, 0.25, 0.3856], ["O", "4c", 0.0676, 0.25, 0.8511], ["O", "4c", 0.2511, 0.25, 0.0006], ["O", "4c", 0.2761, 0.25, 0.7502]], "relaxed_in": "r²SCAN", "starting_structure": "a calculated one from the Materials Project"}, "values": {"binding_energy_from_the_valence_band_top_eV": 154.75, "binding_energy_shift_eV": -1.05, "initial_state_part_eV": -3.65, "screening_part_eV": 2.6, "counted_from": "the valence band's top", "reference_counted_from": "the Fermi level"}, "ground_state": {"method": "r²SCAN", "program": "our DFT code", "energy_above_hull_meV_per_atom": 0, "magnetic_order": "none"}, "run_times": {"this_property": ["Our DFT code, r²SCAN DFPT permittivity and Born charges with their ground state (28 atoms, 32 k-points, further k-points of its own for the field's response): 62 s on 4 vCPUs (Intel Xeon 6975P-C).", "pydefect, image-charge correction: 2 s on 4 vCPUs (AMD EPYC).", "Its runs, timed or not, include those on its reference."]}}